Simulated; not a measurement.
{"formula": "Ni2FeO4", "space_group": "Fd-3m", "property": "relaxed structure and formation energy", "method": {"name": "r²SCAN+U (U = 2.4 eV on Ni and 2.5 eV on Fe)", "program": "dft", "known_error": "On oxides and halides with a U in our tests, it missed measured formation enthalpies by 0.03 eV per atom and volumes by 1% on average. Its competing phases and elements may have used one too. Put on one zero, their energies agreed within 0.13 meV per atom in nine of ten, but about one magnetic run in fifty ended in another state."}, "notes": ["A learned potential took the relaxation's first steps, and DFT finished it. No distortion of lower symmetry was looked for, except any that an order of spins or orbitals brings, so the crystal may be unstable against one.", "The hull is built from a list of measured and predicted phases of these elements, in the same method. Most of those were relaxed by a learned potential and then loosely by DFT, which in a few left the potential's cell as it was.", "The energies of the metals with a U, and of O₂, F₂ and Cl₂, each have a shift that is fitted to measured formation enthalpies.", "The states at the Fermi level are averaged over about 0.1 eV.", "The formation energy is relative to Ni's fitted energy, Fe's fitted energy and O₂'s fitted energy.", "r²SCAN+U can choose the wrong magnetic order, or give one to a crystal that really has none."], "caution": "Some of these results are doubtful; see the notes after them.", "values": {"formation_energy_eV_per_atom": -1.32, "energy_above_hull_meV_per_atom": 14, "band_gap_eV": 0.0, "states_at_fermi_level_per_eV_per_atom": 0.37, "unenhanced_sommerfeld_coefficient_mJ_per_K2_per_mol_of_atoms": 0.88, "density_g_per_cm3": 5.6, "volume_Å3_per_atom": 10.06, "magnetic_order": "ferrimagnetic", "kind_of_order_is_decided_in_this_method": true, "net_moment_μB_per_formula_unit": 2.0, "dimensions_of_bonding": 3, "is_polar": false, "nearest_neighbours_Å": {"Fe–O": 1.9, "Ni–O": 2.0}, "neighbours": {"Ni": "6 O at 2.00 Å [NiO₆ octahedron, angles 86 to 94°]", "Fe": "4 O at 1.90 Å [FeO₄ tetrahedron]", "O": "1 Fe at 1.90 Å and 3 Ni at 2.00 Å"}, "shortest_distances_of_other_pairs_Å": {"Ni–Ni": 2.92, "Ni–Fe": 3.42, "Fe–Fe": 3.58}, "lowest_mixture_of_other_formulas": [{"formula": "NiFe2O4", "space_group": "Imma", "share_of_atoms": 0.5, "formation_energy_eV_per_atom": -1.598, "structure_is_from": "the Materials Project"}, {"formula": "Ni7O8", "space_group": "Fm-3m", "share_of_atoms": 0.459, "formation_energy_eV_per_atom": -1.166, "structure_is_from": "our own calculations"}, {"formula": "O2", "share_of_atoms": 0.041}], "energy_above_that_mixture_meV_per_atom": 14}, "structure": {"origin_choice": 2, "cell": {"a": 8.258}, "sites": [["Ni", "16c", 0, 0, 0], ["Fe", "8b", 0.375, 0.375, 0.375], ["O", "32e", 0.2419, 0.2419, 0.2419]], "relaxed_in": "r²SCAN+U (U = 2.4 eV on Ni and 2.5 eV on Fe)", "before_relaxation": {"source": "a calculated one from the Materials Project", "space_group": "Fd-3m", "origin_choice": 2, "cell": {"a": 8.19}, "sites": [["Ni", "16c", 0, 0, 0], ["Fe", "8b", 0.375, 0.375, 0.375], ["O", "32e", 0.2414, 0.2414, 0.2414]]}}, "notes_on_the_results": {"notes": ["Through its 6 O, Ni shares edges with 6 Ni, and corners with 6 Fe. Through its 4 O, Fe shares corners with 12 Ni.", "No other structure of this formula was found to lie lower.", "The relaxed crystal is itself among the listed phases, one from the Materials Project, and the Materials Project or the COD lists a sample in its space group.", "The Fe ions lie on a symmetry axis and, by a rough count from the net moment, may have their d level partly filled, and no run started from a Jahn–Teller distortion that alternates from ion to ion. So r²SCAN+U could have missed a gap that needs such a distortion, or an order of the orbitals or charges.", "Occupations of the d shells' natural orbitals, out of 1 for each spin, with U = 2.5 eV on Fe and 2.4 eV on Ni: Ni, majority 1.00, 0.99 × 2, 0.92 × 2 and minority 1.00 × 3, 0.20 × 2; Fe, majority 1.00 × 2, 0.99 × 3 and minority 0.22 × 3, 0.13 × 2.", "The electrons with a U may settle in several states, and this is the lowest that a search found in this cell.", "The crystal comes out as a metal with its U, which suits insulators: a U favours moments, and an order of charges or orbitals that would open a gap can be missed."]}, "run_times": {"relaxation_and_ground_state": ["r²SCAN+U single point, 16 runs (14 atoms): from 7 s (6×6×6 k-mesh, light settings) to 29 s (6×6×6 k-mesh, spin-polarised, light settings) on 4 vCPUs (AMD EPYC), summing to 3.8 min.", "r²SCAN+U single point, 3 runs (28 atoms, 108 k-points, spin-polarised, light settings): 12 to 19 s each on 16 vCPUs (AMD EPYC), summing to 44 s.", "r²SCAN+U search for the lowest filling of the orbitals, 2 runs (14 atoms, 16 k-points, spin-polarised, light settings): 6 to 10 s each on 4 vCPUs (AMD EPYC).", "r²SCAN+U relaxation, 2 runs (14 atoms, 7×7×7 k-mesh, spin-polarised): 9 s (4 steps) and 10 s (5 steps) on 16 vCPUs (AMD EPYC).", "r²SCAN+U single point with band energies, 3 runs (14 atoms, 9×9×9 k-mesh, spin-polarised): from 10 s (bands at 20 k-points) to 12 s (bands at 68 k-points) on 16 vCPUs (AMD EPYC), summing to 32 s.", "Together these used 42 vCPU-minutes."]}}